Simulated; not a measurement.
{"formula": "Y3RhO6", "space_group": "R-3", "property": "effective masses", "method": {"name": "r²SCAN without spin–orbit coupling or phonons, as the bare bands' conductivity masses, averaged over each edge's carriers at 300 K", "program": "The DFT code and BoltzTraP2 26.3.1"}, "notes": ["A carrier's mass is the harmonic mean over directions.", "The distance to the next band is the least at one k-point, among the states within 0.1 eV of the edge.", "Coordinates of k are in the reciprocal axes of the conventional cell.", "The remaining notes are on the crystal's structure and ground state.", "In our tests on compounds of Rh, Ir, Pd, Pt or Au with oxygen or a halogen, the gap in r²SCAN was typically 30 to 50% narrower than HSE06's, which may itself be too wide."], "caution": "Some of these results are doubtful; see the notes after them.", "structure": {"cell": {"a": 9.46, "c": 10.572}, "sites": [["Y", "18f", 0.0439, 0.2668, 0.1982], ["Rh", "3a", 0, 0, 0], ["Rh", "3b", 0, 0, 0.5], ["O", "18f", 0.0291, 0.1885, 0.885], ["O", "18f", 0.0296, 0.207, 0.4025]], "relaxed_in": "r²SCAN", "starting_structure": "a calculated one from the Alexandria database"}, "values": {"electron_mass_mₑ": 4.5, "electron_masses_by_direction_mₑ": {"in the ab plane": 4.2, "along c": 5.0}, "electron_density_of_states_mass_mₑ": 7.9, "effective_density_of_conduction_states_at_300_K_per_cm3": 5.6e+20, "conduction_bottom_at": "zone-boundary point k = (0.5, 0.5, 0)", "distance_to_the_next_conduction_band_eV": 0.0, "hole_mass_mₑ": 6.3, "hole_masses_by_direction_mₑ": {"in the ab plane": 5.6, "along c": 8.7}, "hole_density_of_states_mass_mₑ": 11, "effective_density_of_valence_states_at_300_K_per_cm3": 9.8e+20, "valence_top_at": "zone-boundary point k = (0.5, 0.5, 0)", "distance_to_the_next_valence_band_eV": 0.0}, "ground_state": {"method": "r²SCAN", "program": "dft", "energy_above_hull_meV_per_atom": 32, "magnetic_order": "none"}, "notes_on_the_results": {"notes": ["The gap of these bands, 2.29 eV, is well under HSE06's with spin–orbit coupling, 3.84, but HSE06 can overstate the gaps of such compounds, so either may be the nearer."], "on_the_method": {"known_error": "We have no test on bands as narrow as its electrons' and holes', whose masses depend strongly on the functional, and whose real carriers often hop as small polarons."}}, "run_times": {"this_property": ["r²SCAN single point with band energies, 5 runs (20 atoms, 54 k-points): from 5 s (bands at 35 k-points) to 23 s (bands at 320 k-points) on 16 vCPUs (AMD EPYC), summing to 84 s.", "BoltzTraP2, band interpolation and Boltzmann transport (20 atoms, 10 bands, 518 irreducible k-points): 8 s on 4 vCPUs (AMD EPYC).", "Together these used 23 vCPU-minutes."]}}